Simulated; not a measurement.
{"title": "GeH₃SiH₃(g) → GeH₃* + SiH₃*, at an adatom and the nearest rest atom (bare Ge and bare Ge) on Ge(111)-2×2 with adatoms", "sort": "dissociative adsorption", "process": "epitaxy on Ge from the vapour, or its doping, pretreatment or contamination", "equation": "GeH₃SiH₃(g) → GeH₃* + SiH₃*", "surface": "Ge(111)-2×2 with adatoms: one adatom over a second-layer atom (the T4 site) and one rest atom in each 2×2 unit, as a model of the clean face's larger reconstruction. It is clean. The site is an adatom and the nearest rest atom (Ge and Ge), which are bare. In the equation, * marks a group on the surface.", "molecules": ["germylsilane"], "series": [{"series": "dissociative adsorption, as the reaction changes (crystal: Ge; face: (111)-2×2 with adatoms; cover of the other sites: none; at an adatom and the nearest rest atom (bare Ge and bare Ge))", "what_changes": "the reaction", "here": "GeH₃SiH₃(g) → GeH₃* + SiH₃*"}, {"series": "dissociative adsorption, as the crystal changes (reaction: GeH₃SiH₃(g) → GeH₃* + SiH₃*; face: (111)-2×2 with adatoms; cover of the other sites: none; site: an adatom and the nearest rest atom)", "what_changes": "the crystal", "here": "Ge, at an adatom and the nearest rest atom (bare Ge and bare Ge)"}], "method": {"slab": "The slab has 8 atomic layers, and was built at the bulk's r²SCAN+rVV10 lattice constants. Its lowest two layers are held, as is the underside's ending of H. The top's reconstruction and cover were chosen, and weren't tested against others. For this record DFT relaxed all but the 36 held atoms of the slab's 111 (Ge₉₉H₁₂), in a periodic cell of 13.86 by 13.86 Å at 60° (1.66 nm²) that is 32.5 Å high.", "dft": "Plane-wave PAW DFT in our DFT code, with a cutoff of 510 eV (around which the plane waves fade out), a 2×2 mesh of k-points shifted from Γ by 0.5 and 0.5 of a step, Gaussian smearing of 0.02 eV and a dipole correction. Each gas is one molecule in a box, at the same cutoff. Structures were converged on r²SCAN+rVV10's own forces, to 0.03 eV/Å unless a doubt says otherwise, by our optimiser, in which a learned potential only chooses the next point. Each energy is then a single point with a search for lower electronic states, magnetic ones included. The values in HSE06-D3(BJ), rev-vdW-DF2 and RPBE are such single points on r²SCAN+rVV10's structures, and not those methods' own minima or saddles. RPBE has no dispersion term, so can put a state that dispersion binds, as it does a large adsorbed molecule, far too high.", "search": "Paths were searched with the potential PET-MAD (PET-MAD-S 1.6, learned from r²SCAN without spin), with D3(BJ) added. From 4 choices of reacting atoms it relaxed 108 poses with the bonds half made, tried to climb from 17 of them to saddles, and drove the bonds from 10 other starts, and found 8 paths, repeats included. The choices were of these sorts: GeH₃ goes to the Ge adatom and SiH₃ to the Ge rest atom; GeH₃ goes to the Ge rest atom and SiH₃ to the Ge adatom. 4 of the lowest paths were then tried in DFT. The record gives one that runs downhill from the gas if there is one, and otherwise the lowest, preferring those without side reactions. Each saddle has a negative curvature in DFT, and was followed down on both sides. A lower path, or another reaction altogether, may exist. Any barrier between the gas and the path's start wasn't searched for in DFT.", "zero_point_terms": "They are harmonic, from the vibrations of 19 atoms at and around the reacting bonds, with all the others held. Each is for r²SCAN+rVV10's own states, and needn't suit a method whose value is between others.", "warnings": "The optimiser's points go through the program's interface for dynamics, which can warn of a trajectory's energy whenever the search jumps to an unrelated structure. A real change of electronic state at a given structure shows against its single point, and is then listed as a doubt."}, "known_errors": ["This sort of step missed our check against measurements. Against 3 measured activation energies of hydrides' and HCl's sticking on Si(001) and Ge(001), with zero-point terms added and the lowest of our mechanisms for each, r²SCAN+rVV10 was off by 0.33 eV on average (98% of their mean size), and too low in each. On the same structures the error was 0.26 eV (77%) in HSE06-D3(BJ), 0.21 eV (62%) in rev-vdW-DF2, 0.19 eV (57%) in RPBE. An apparent activation energy of sticking is only a rough measure of the saddle's energy from the gas.", "In 94 random steps of this kind, a second search with two to four times the tries found a path more than 0.1 eV lower, or one with no barrier, in 6, where barriers averaged 1.0 eV. Six slower ones hadn't ended, and neither search can find a mechanism that wasn't among its routes.", "On our structures, mostly of non-metals, VASP's single points repeated 133 of r²SCAN+rVV10's barriers to 0.008 eV on average (1% of their mean size), and 159 reaction energies to 0.012 eV (1%). A finer k-mesh moved such values by under 0.01 eV on average (under 1%), and by 0.17 eV at most.", "Energies are electronic ones, extrapolated to no smearing, with no zero-point, thermal or entropy terms and no spin–orbit coupling. They hold for this slab and coverage, and the slab's size wasn't varied for this case."], "doubts": ["Some of these results are doubtful; see the notes after them."], "reacting_bonds": {"site_and_mechanism": "GeH₃ goes to the Ge adatom and SiH₃ to the Ge rest atom", "bonds_to_form": ["Ge112–Ge110", "Si113–Ge3"], "bonds_to_break": ["Ge112–Si113"], "bonds_free_to_break_or_stay": ["Ge110–Ge4"]}, "outcome": "One saddle was found on the path.", "values": [{"quantity": "barrier", "definition": "The energy of the saddle less that of the path's start.", "eV": {"r²SCAN+rVV10": 0.72, "HSE06-D3(BJ)": 0.79, "rev-vdW-DF2": 0.81, "RPBE": 0.8}, "agreement": "The slab's 3 methods with dispersion span 0.09 eV, or 13% of r²SCAN+rVV10's value.", "zero_point_term_to_add_eV": {"r²SCAN+rVV10": -0.03}}, {"quantity": "saddle's energy from the gas", "definition": "The energy of the saddle less that of the reactants apart. It's negative where the saddle lies below the gas's level.", "eV": {"r²SCAN+rVV10": 0.36, "HSE06-D3(BJ)": 0.23, "rev-vdW-DF2": 0.45, "RPBE": 1.03}, "agreement": "The slab's 3 methods with dispersion agree on the sign, and span 0.22 eV, or 61% of r²SCAN+rVV10's value. RPBE, without dispersion, has the same sign as r²SCAN+rVV10.", "zero_point_term_to_add_eV": {"r²SCAN+rVV10": -0.02}}, {"quantity": "reverse barrier", "definition": "The energy of the saddle less that of the path's end.", "eV": {"r²SCAN+rVV10": 1.68, "HSE06-D3(BJ)": 1.81, "rev-vdW-DF2": 1.47, "RPBE": 1.6}, "agreement": "The slab's 3 methods with dispersion span 0.34 eV, or 20% of r²SCAN+rVV10's value.", "zero_point_term_to_add_eV": {"r²SCAN+rVV10": -0.04}}, {"quantity": "largest rise", "definition": "Each method's own largest rise from one state to a later one, between the reactants and the products, among the states that it calculated. In r²SCAN+rVV10 it's from the path's start to the saddle.", "eV": {"r²SCAN+rVV10": 0.72, "HSE06-D3(BJ)": 0.79, "rev-vdW-DF2": 0.81, "RPBE": 1.03}, "agreement": "The slab's 3 methods with dispersion span 0.09 eV, or 13% of r²SCAN+rVV10's value.", "zero_point_term_to_add_eV": {"r²SCAN+rVV10": -0.03}}, {"quantity": "adsorption energy", "definition": "The energy of the path's start less that of the reactants apart. It's negative where the gas binds, before it reacts. Only places near the reacting sites were searched.", "eV": {"r²SCAN+rVV10": -0.37, "HSE06-D3(BJ)": -0.56, "rev-vdW-DF2": -0.35, "RPBE": 0.22}, "agreement": "The slab's 3 methods with dispersion agree on the sign, and span 0.21 eV, or 57% of r²SCAN+rVV10's value. RPBE, without dispersion, has the opposite sign to r²SCAN+rVV10.", "zero_point_term_to_add_eV": {"r²SCAN+rVV10": 0.01}}, {"quantity": "reaction energy", "definition": "The energy of the path's end less that of the reactants apart. It's negative where the step releases energy. The product is the minimum in which this path ends, and may not be the lowest.", "eV": {"r²SCAN+rVV10": -1.33, "HSE06-D3(BJ)": -1.58, "rev-vdW-DF2": -1.01, "RPBE": -0.58}, "agreement": "The slab's 3 methods with dispersion agree on the sign, and span 0.57 eV, or 43% of r²SCAN+rVV10's value. RPBE, without dispersion, has the same sign as r²SCAN+rVV10.", "zero_point_term_to_add_eV": {"r²SCAN+rVV10": 0.02}}], "rate_constants": {"about": "log₁₀ of rates in s⁻¹ over one saddle at one site, by harmonic transition-state theory. Each takes its method's energies, and r²SCAN+rVV10's quantum vibrations of the atoms that the zero-point terms cover, with those under 50 cm⁻¹ raised to that. The spread is that of the methods with dispersion. It isn't the whole error, since tunnelling, other paths, anharmonic motion and the other atoms' entropy are left out. None is given where a barrier is too low for the theory, or from a molecule that the method binds by under 3kT. They haven't been checked against measurements, and aren't rates of growth or etching.", "tables": [{"of": "From the gas over the saddle. It's for a free site and an ideal gas at 1 Torr, and holds while adsorbed molecules mostly desorb again. None is given where they would mostly fill the site.", "rates": [{"celsius": 300, "log10_per_second": {"r²SCAN+rVV10": -2.0, "HSE06-D3(BJ)": -0.9, "rev-vdW-DF2": -2.9, "RPBE": -7.9}, "spread_in_decades": 2.0}, {"celsius": 400, "log10_per_second": {"r²SCAN+rVV10": -1.5, "HSE06-D3(BJ)": -0.5, "rev-vdW-DF2": -2.2, "RPBE": -6.5}, "spread_in_decades": 1.7}, {"celsius": 500, "log10_per_second": {"r²SCAN+rVV10": -1.0, "HSE06-D3(BJ)": -0.2, "rev-vdW-DF2": -1.7, "RPBE": -5.4}, "spread_in_decades": 1.5}]}, {"of": "From the path's start over the saddle. The molecule can desorb instead, so this doesn't rank gases by how readily they react.", "rates": [{"celsius": 300, "log10_per_second": {"r²SCAN+rVV10": 5.4, "HSE06-D3(BJ)": 4.8, "rev-vdW-DF2": 4.6, "RPBE": null}, "spread_in_decades": 0.8}, {"celsius": 400, "log10_per_second": {"r²SCAN+rVV10": 6.3, "HSE06-D3(BJ)": 5.8, "rev-vdW-DF2": 5.6, "RPBE": null}, "spread_in_decades": 0.7}, {"celsius": 500, "log10_per_second": {"r²SCAN+rVV10": 7.0, "HSE06-D3(BJ)": 6.5, "rev-vdW-DF2": 6.4, "RPBE": null}, "spread_in_decades": 0.6}]}, {"of": "Backwards from the path's end over the saddle.", "rates": [{"celsius": 300, "log10_per_second": {"r²SCAN+rVV10": -2.1, "HSE06-D3(BJ)": -3.3, "rev-vdW-DF2": -0.3, "RPBE": -1.4}, "spread_in_decades": 3.0}, {"celsius": 400, "log10_per_second": {"r²SCAN+rVV10": 0.0, "HSE06-D3(BJ)": -0.9, "rev-vdW-DF2": 1.6, "RPBE": 0.6}, "spread_in_decades": 2.5}, {"celsius": 500, "log10_per_second": {"r²SCAN+rVV10": 1.6, "HSE06-D3(BJ)": 0.8, "rev-vdW-DF2": 3.0, "RPBE": 2.2}, "spread_in_decades": 2.2}]}]}, "states": {"about": "All of these are r²SCAN+rVV10's, unless a key names another method. An atom's number is its place in the cell, and a bonded neighbour is any atom within about 1.3 times the sum of the covalent radii, which at a saddle can be a mere contact. Energies count from the surface before the step, with any arriving gas far away. An imaginary wavenumber is from DFT's curvature along a direction that the optimiser's model gave, so its size is a lower limit. Stiff vibrations are the harmonic ones above 1300 cm⁻¹, of the atoms around the reacting bonds alone. Bader's charges are left out where their basins were doubtful, and on a slab with covalent bonds between like atoms, where their signs can mislead. Löwdin's are on another scale, and are too positive by the electrons that their orbitals miss, as their mean shows. A slab's gap and edges are those of the whole thin slab at its k-points, surface states and underside included, so they aren't the material's own. Those points omit Γ, so they can overstate even the slab's gap, and serve only to compare states. Where a molecule has no bound empty level, its LUMO is a state of its box. The dipole is the whole cell's, and is positive where its positive end is on top.", "in_order": [{"state": "the surface before the step", "is": "a minimum", "lengths_Å": {"Ge110–Ge4": 2.63}, "bonded_neighbours_Å": {"Ge3": "Ge14 2.48, Ge17 2.48, Ge15 2.48", "Ge4": "Ge16 2.49, Ge13 2.50, Ge18 2.50, Ge110 2.63", "Ge110": "Ge16 2.59, Ge2 2.62, Ge4 2.63, Ge6 2.63"}, "loewdin_charges_e": {"Ge3": -0.09, "Ge4": 0.03, "Ge110": 0.11, "mean of all atoms": 0.03}, "gap_eV": {"r²SCAN+rVV10": 0.6, "HSE06-D3(BJ)": 0.87}, "band_edges_from_the_vacuum_eV": {"r²SCAN+rVV10": {"highest_filled": -4.81, "lowest_empty": -4.21}, "HSE06-D3(BJ)": {"highest_filled": -4.88, "lowest_empty": -4.0}}, "dipole_e_Å": -0.27}, {"state": "the arriving gas", "is": "a molecule of GeSiH₆", "lengths_Å": {"Ge112–Si113": 2.36}, "stiff_vibrations_per_cm": [2136, 2145, 2146, 2218, 2227, 2227], "bonded_neighbours_Å": {"Ge112": "H117 1.52, H118 1.52, H119 1.52, Si113 2.36", "Si113": "H116 1.48, H114 1.48, H115 1.48, Ge112 2.36"}, "loewdin_charges_e": {"Ge112": 0.24, "Si113": 0.43, "mean of all atoms": 0.05}, "homo_lumo_gap_eV": {"r²SCAN+rVV10": 7.11, "HSE06-D3(BJ)": 7.27}}, {"state": "the path's start", "is": "a minimum", "energy_eV": -0.37, "lengths_Å": {"Ge112–Ge110": 5.34, "Si113–Ge3": 5.36, "Ge112–Si113": 2.36, "Ge110–Ge4": 2.63}, "stiff_vibrations_per_cm": [2106, 2126, 2133, 2193, 2204, 2217], "bonded_neighbours_Å": {"Ge3": "Ge14 2.48, Ge15 2.48, Ge17 2.48", "Ge4": "Ge16 2.49, Ge13 2.50, Ge18 2.50, Ge110 2.63", "Ge110": "Ge16 2.59, Ge4 2.63, Ge2 2.63, Ge6 2.63", "Ge112": "H118 1.53, H119 1.53, H117 1.53, Si113 2.36", "Si113": "H114 1.48, H116 1.49, H115 1.49, Ge112 2.36"}, "loewdin_charges_e": {"Ge3": -0.1, "Ge4": 0.03, "Ge110": 0.11, "Ge112": 0.23, "Si113": 0.41, "mean of all atoms": 0.03}, "gap_eV": {"r²SCAN+rVV10": 0.59, "HSE06-D3(BJ)": 0.86}, "dipole_e_Å": -0.25}, {"state": "the saddle", "is": "a saddle", "energy_eV": 0.36, "lengths_Å": {"Ge112–Ge110": 2.89, "Si113–Ge3": 2.68, "Ge112–Si113": 2.64, "Ge110–Ge4": 2.68}, "angles_deg": {"Si113–Ge112–Ge110": 74, "Ge4–Ge110–Ge112": 142, "Ge112–Si113–Ge3": 157}, "imaginary_wavenumber_per_cm": 231, "stiff_vibrations_per_cm": [2028, 2067, 2097, 2101, 2179, 2242], "bonded_neighbours_Å": {"Ge3": "Ge14 2.45, Ge17 2.46, Ge15 2.46, Si113 2.68", "Ge4": "Ge16 2.47, Ge13 2.51, Ge18 2.51, Ge110 2.68", "Ge110": "Ge2 2.62, Ge6 2.63, Ge4 2.68, Ge16 2.72, Ge112 2.89", "Ge112": "H118 1.53, H117 1.54, H119 1.54, Si113 2.64, Ge110 2.89", "Si113": "H114 1.48, H116 1.48, H115 1.49, Ge112 2.64, Ge3 2.68"}, "loewdin_charges_e": {"Ge3": -0.07, "Ge4": 0.01, "Ge110": 0.13, "Ge112": 0.13, "Si113": 0.43, "mean of all atoms": 0.03}, "gap_eV": {"r²SCAN+rVV10": 0.56, "HSE06-D3(BJ)": 0.83}, "dipole_e_Å": -0.34}, {"state": "the path's end", "is": "a minimum", "energy_eV": -1.33, "lengths_Å": {"Ge112–Ge110": 2.45, "Si113–Ge3": 2.38, "Ge112–Si113": 4.85, "Ge110–Ge4": 2.6}, "stiff_vibrations_per_cm": [2111, 2133, 2137, 2191, 2205, 2206], "bonded_neighbours_Å": {"Ge3": "Si113 2.38, Ge15 2.43, Ge14 2.43, Ge17 2.43", "Ge4": "Ge16 2.46, Ge13 2.52, Ge18 2.52, Ge110 2.60", "Ge110": "Ge112 2.45, Ge2 2.60, Ge6 2.60, Ge4 2.60, Ge16 2.91", "Ge112": "H117 1.53, H118 1.53, H119 1.53, Ge110 2.45", "Si113": "H115 1.49, H114 1.49, H116 1.49, Ge3 2.38"}, "loewdin_charges_e": {"Ge3": -0.03, "Ge4": 0.0, "Ge110": 0.06, "Ge112": 0.28, "Si113": 0.42, "mean of all atoms": 0.03}, "gap_eV": {"r²SCAN+rVV10": 0.52, "HSE06-D3(BJ)": 0.79}, "dipole_e_Å": -0.13}]}, "structures": {"about": "Positions in Å of the reacting groups and the atoms that hold them, with the vacuum along +z. The slab is periodic in its plane, so two bonded atoms may be printed a cell apart. The minima and saddles are r²SCAN+rVV10's.", "the path's start": "Ge2 9.28 0.09 18.03; Ge3 5.77 2.00 18.76; Ge4 12.59 2.01 18.03; Ge6 9.28 3.92 18.04; Ge13 13.76 -0.13 17.50; Ge14 6.84 0.15 17.50; Ge15 3.63 2.01 17.50; Ge16 10.38 2.01 16.87; Ge17 6.83 3.86 17.51; Ge18 13.77 4.15 17.50; Ge110 10.39 2.00 19.47; Ge112 9.77 -2.63 22.05; Si113 7.52 -2.32 21.42; H114 6.64 -2.19 22.61; H115 7.39 -1.08 20.60; H116 7.05 -3.48 20.61; H117 10.71 -2.41 20.87; H118 10.16 -1.65 23.15; H119 9.99 -4.04 22.58", "the saddle": "Ge2 9.31 0.12 18.05; Ge3 5.79 2.00 18.50; Ge4 12.54 1.99 18.12; Ge6 9.30 3.89 18.04; Ge13 13.74 -0.13 17.53; Ge14 6.89 0.09 17.43; Ge15 3.54 2.01 17.52; Ge16 10.41 2.00 16.87; Ge17 6.88 3.92 17.42; Ge18 13.74 4.12 17.53; Ge110 10.29 2.00 19.58; Ge112 9.34 1.96 22.32; Si113 7.20 1.98 20.78; H114 6.17 2.14 21.83; H115 7.69 3.24 20.17; H116 7.51 0.58 20.38; H117 10.43 0.88 22.41; H118 9.99 3.31 22.66; H119 8.43 1.62 23.52", "the path's end": "Ge2 9.39 0.20 18.12; Ge3 5.77 2.00 18.23; Ge4 12.46 2.00 18.11; Ge6 9.38 3.81 18.12; Ge13 13.71 -0.11 17.54; Ge14 6.96 0.02 17.47; Ge15 3.47 2.00 17.45; Ge16 10.39 2.00 16.78; Ge17 6.96 3.98 17.46; Ge18 13.72 4.11 17.54; Ge110 10.39 2.00 19.69; Ge112 10.39 1.96 22.14; Si113 5.79 2.04 20.61; H114 4.49 2.54 21.12; H115 6.87 2.94 21.08; H116 6.02 0.67 21.15; H117 11.41 0.92 22.61; H118 10.77 3.33 22.69; H119 9.01 1.57 22.66"}, "notes_on_the_results": {"doubts": ["Another proposed path, which might be lower, came to nothing in DFT. It reacted in another way first."]}, "run_times": ["relaxations with the learned potential PET-MAD and D3(BJ) (111 atoms): 57 s on 8 vCPUs (AMD EPYC).", "search for the step's paths with the learned potential PET-MAD and D3(BJ) (119 atoms): 1,820 s on 16 vCPUs (Intel Xeon).", "r²SCAN+rVV10 relaxation in our DFT code, with the learned potential PET-MAD choosing the steps, 4 runs (111 to 119 atoms): 125 to 821 s each on 16 vCPUs (AMD EPYC, Intel Xeon).", "r²SCAN+rVV10 single point in our DFT code, with a search for lower electronic states, 7 runs (111 to 119 atoms): 721 to 1,152 s each on 16 vCPUs (AMD EPYC 9755, Intel Xeon, Intel Xeon 6975P-C).", "r²SCAN+rVV10 relaxation of a molecule in our DFT code, with the learned potential PET-MAD choosing the steps (8 atoms): 19 s on 8 vCPUs (AMD EPYC).", "r²SCAN+rVV10 single point of a molecule in our DFT code, with a search for lower electronic states (8 atoms): 21 s on 8 vCPUs (AMD EPYC).", "r²SCAN+rVV10 search for saddles and their ends in our DFT code, with the learned potential PET-MAD choosing the steps (119 atoms): 37,825 s on 16 vCPUs (Intel Xeon).", "rev-vdW-DF2 single point of a molecule in our DFT code, with a search for lower electronic states (8 atoms): 23 s on 8 vCPUs (Intel Xeon).", "RPBE single point of a molecule in our DFT code, with a search for lower electronic states (8 atoms): 13 s on 8 vCPUs (Intel Xeon).", "HSE06-D3(BJ) single point of a molecule in our DFT code, with a search for lower electronic states (8 atoms): 26 s on 8 vCPUs (Intel Xeon).", "rev-vdW-DF2 single point in our DFT code, with a search for lower electronic states (111 atoms): 736 s on 16 vCPUs (Intel Xeon).", "RPBE single point in our DFT code, with a search for lower electronic states (111 atoms): 1,176 s on 16 vCPUs (Intel Xeon).", "HSE06-D3(BJ) single point in our DFT code, with a search for lower electronic states (111 atoms): 895 s on 32 vCPUs (Intel Xeon).", "rev-vdW-DF2 single points on 3 structures in our DFT code, with a search for lower electronic states (119 atoms): 1,217 s on 16 vCPUs (Intel Xeon).", "RPBE single points on 3 structures in our DFT code, with a search for lower electronic states (119 atoms): 2,297 s on 16 vCPUs (Intel Xeon).", "HSE06-D3(BJ) single points on 3 structures in our DFT code, with a search for lower electronic states (119 atoms): 128 s on one H100.", "r²SCAN+rVV10 force constants by finite differences in our DFT code, 4 runs (111 to 119 atoms): 2,584 to 3,726 s each on 16 vCPUs (AMD EPYC).", "r²SCAN+rVV10 force constants by finite differences in our DFT code (8 atoms): 204 s on 8 vCPUs (Intel Xeon)."]}